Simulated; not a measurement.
{"formula": "K4BeP2", "space_group": "R-3m", "property": "point defect", "of": {"defect": "Ni on Be's site"}, "method": {"name": "DD-RSH-CAM supercell at one k-point, with the atoms held where r²SCAN+rVV10 left them after a search in PBEsol, and corrected for its size", "program": "VASP 6.6.1, with our DFT code for the band gap and the permittivities, and pydefect 0.10.1 for the correction", "known_error": "Only four levels of V to Ni in semiconductors were checked, which were 0.5 eV from measured ones on average and up to 1.2."}, "notes": ["Charges from +2 to −2 were calculated, in a supercell of 56 atoms whose images lie 11.1 Å apart. There, at one mean-value k-point, away from Γ, VASP relaxed 20 defect structures with PBEsol, and then, with r²SCAN+rVV10, the best at each charge that the defect held. A relaxation stops, often at its first step in the second functional, once it is predicted to gain under 4 meV more in the first or 8 meV in the second, and that gain is counted. One that runs out of steps may have up to 50 meV left. The size correction (after Kumagai and Oba) uses a static permittivity of 6.4 to 10.0 by axis.", "VASP then ran DD-RSH-CAM on six of the defect's structures and on the perfect cell, with the atoms held. Those are the states that were stable in r²SCAN or might become so, with any other spin that lay lowest in PBEsol but that neither of the two could hold, and the hybrid hasn't tested any other charge. The valence-band top is the perfect cell's highest level, moved by r²SCAN's step from its k-point to the true top, and the gap of 2.7 eV is DD-RSH-CAM's by our DFT code. DD-RSH-CAM's share of exact exchange falls from 100% at short range to 25% at long range, which is the inverse of the crystal's electronic permittivity, and is half way between at 0.4 Å.", "An electron that might trap itself beside it wasn't sought.", "The remaining notes are on the crystal's structure and ground state.", "The gap in r²SCAN+rVV10 is typically 20 to 30% too narrow, by our tests."], "caution": "Some of these results are doubtful; see the notes after them.", "structure": {"cell": {"a": 5.529, "c": 25.056}, "sites": [["K", "6c", 0, 0, 0.2085], ["K", "6c", 0, 0, 0.3761], ["Be", "3a", 0, 0, 0], ["P", "6c", 0, 0, 0.0791]], "relaxed_in": "r²SCAN+rVV10", "starting_structure": "a measured one from the Crystallography Open Database"}, "values": {"stable_charges": null, "transition_levels": null}, "ground_state": {"method": "r²SCAN+rVV10", "program": "our DFT code", "energy_above_hull_meV_per_atom": 0, "magnetic_order": "none"}, "notes_on_the_results": {"notes": ["Its levels in DD-RSH-CAM aren't settled, since not every run finished soundly.", "Counting from the valence-band top, the study from r²SCAN+rVV10's energies, in HSE06's gap of 1.9 eV, has (0/−1) at 1.78 eV. That puts (0/−1) 0.11 eV below HSE06's conduction-band bottom.", "These further numbers aren't settled. A state at a charge of +2 isn't counted, since a carrier is held only weakly or loosely, and a distortion that wasn't calculated might trap it. If it is counted, then by DD-RSH-CAM's own states, at +2, +1, 0, −1 and −2, (+2/0) lies 0.27 eV above the valence-band top. The energy of so spread a hole depends on the cell. At its one k-point, the perfect crystal's highest filled level lies 0.02 eV below the valence-band top, and the hole gains up to 0.37 eV by exchange with itself."]}, "run_times": {"this_property": ["Our DFT code, r²SCAN DFPT permittivity and Born charges with their ground state (7 atoms, 108 k-points, further k-points of its own for the field's response): 9 s on 16 vCPUs (AMD EPYC).", "Our DFT code, RPA@r²SCAN dielectric matrix at one q-point with its ground state (7 atoms, 4 k-points, 922 empty bands, 150 eV screening cutoff): 18 s on 16 vCPUs (Intel Xeon).", "Our DFT code, DD-RSH-CAM single point (7 atoms, 49 k-points): 52 s on 16 vCPUs (Intel Xeon).", "Our DFT code, DD-RSH-CAM's screened stand-in single point with band energies (7 atoms, 49 k-points, bands at 1 k-point): 47 s on 16 vCPUs (Intel Xeon).", "Our DFT code, r²SCAN single point, 2 runs (7 atoms): 3 s (49 k-points) and 6 s (196 k-points) on 4 vCPUs (AMD EPYC).", "Our DFT code, r²SCAN single point with band energies, 2 runs (7 atoms, 49 k-points): 3 s (bands at 9 k-points) and 7 s (bands at 36 k-points) on 4 vCPUs (AMD EPYC).", "Our DFT code, HSE06 single point with band energies (7 atoms, 49 k-points, bands at 1 k-point): 20 s on 16 vCPUs (Intel Xeon).", "Our DFT code, r²SCAN single point with band energies (7 atoms, 108 k-points, bands at 4 k-points): 5 s on 4 vCPUs (Intel Xeon).", "Our DFT code, r²SCAN DFPT Γ-point phonons, permittivity and Born charges with their ground state (7 atoms, 108 k-points, further k-points of its own for the field's response): 24 s on 16 vCPUs (Intel Xeon).", "pydefect, finite-size charge corrections, 25 runs: 2 to 4 s each on 4 vCPUs, summing to 60 s.", "Its runs, timed or not, include those on the perfect crystal, and the semilocal search for the defect's structures."]}}